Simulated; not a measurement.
{"title": "The residual resistivity of RuAl (CsCl type) with N between the sites, 11.8 for each 100 of all its sites", "composition, at.%": {"Ru": 44.7, "Al": 44.7, "N": 10.5}, "the perfect crystal": "RuAl (CsCl type), Pm-3m (221)", "series": ["The residual resistivity of RuAl (CsCl type) with N between the sites", "The residual resistivity of RuAl (CsCl type) with defects, about 12 for each 100 of all the crystal's sites", "The residual resistivity of conductors with N between the sites, about 12 for each 100 of all the crystal's sites"], "method": "The Kubo–Greenwood formula, summed by our own script on the levels and velocities of plane-wave PAW DFT in VASP 6.6.1, in r²SCAN, PBEsol and LDA, all on structures that PBEsol relaxed at 520 eV on 2×2×2 k-points. Each method has one self-consistent run on each cell, on 8 other inequivalent k-points, at 400 eV, with a Gaussian smearing of 0.1 eV and the PBE PAW datasets N, Al and Ru. The runs have no spin, and no moments were tried. A periodic cell conducts perfectly by itself, so each one's conductivity, as a mean over directions, was summed with an added scattering rate η of 0.1 to 0.5 eV (a Lorentzian's half width), and fitted to 1/(ρ + aη) + cη. The result is the cells' mean ρ, and the extrapolation is our own. The atoms are at rest, so it leaves out phonons, as well as grain boundaries, surfaces, spin–orbit coupling and localisation beyond the cell.", "structures found by": "Three supercells of different shapes each had 106 Ru and 106 Al sites. In each, 25 N atoms were put at random, but at least 2.45 Å apart, on images of one place. That place is the lowest that the learned potential PET-MAD found for a lone one, by relaxing it from 4 holes and points between neighbours. Each cell was shaken and relaxed on PET-MAD, and PBEsol then relaxed its atoms and its cell. The disorder is frozen in, and wasn't annealed. We didn't calculate whether the crystal would hold so much, or would hold it in this form, so a real film may instead have other defects, clusters or a second phase.", "our tests": "We compared about 680 of our results with about 3 defects for each 100 sites, in PBEsol, with the dilute limit by another method and program, which they needn't match exactly. In hosts with ample carriers, about 530 defects with no spin gave a median of 0.99 times that limit, with four fifths between 0.78 and 1.22 times, and all between 0.3 and 2.5. Another 70 weak scatterers, whose limit is under 5 µΩ·cm, gave 0.8 to 2.3 times, and 34 that were run with spin 0.2 to 1.9. In semimetals and other hosts with few carriers, 46 gave 0.1 to 3.3 times. That leaves out the cases that we call unresolved and ten whose guests lay in another place, and no larger amount was compared. The functionals share these errors, so their spread is no bound on them.", "lab check": "This method narrowly passed its lab check on crystals. r²SCAN (or PBEsol, for three with moments) was off by a factor of 1.32 on average, where our limit for passing is 1.35, against the measured residual resistivities of 21 crystals with 2 to 26% of vacancies or solutes. It gave 0.6 to 1.3 times the measured value, but 3.5 times for one nitride whose perfect crystal is unstable. It put in the right order all ten pairs that differ only in amount, and whose measured values differ by over 20%. None had interstitials or exchanged atoms, and none was of NiAl, TiN, Ru, Mo, Rh or Ir.", "results": {"r²SCAN": {"the residual resistivity, in µΩ·cm": 91.8, "the same from each cell alone, µΩ·cm": [76.2, 96.4, 103], "the same from η of 0.2 to 0.6 eV, µΩ·cm": 98.2, "the same for the perfect crystal, which should give zero, µΩ·cm": 0.2, "states at the Fermi level, per eV and atom": 0.33, "the perfect crystal's states there": 0.78}, "PBEsol": {"the residual resistivity, in µΩ·cm": 90.2, "the same from each cell alone, µΩ·cm": [77.8, 94.9, 98.0], "the same from η of 0.2 to 0.6 eV, µΩ·cm": 96.1, "the same for the perfect crystal, which should give zero, µΩ·cm": 0.2, "states at the Fermi level, per eV and atom": 0.42, "the perfect crystal's states there": 0.81}, "LDA": {"the residual resistivity, in µΩ·cm": 89.9, "the same from each cell alone, µΩ·cm": [77.7, 94.8, 97.3], "the same from η of 0.2 to 0.6 eV, µΩ·cm": 95.8, "the same for the perfect crystal, which should give zero, µΩ·cm": 0.2, "states at the Fermi level, per eV and atom": 0.41, "the perfect crystal's states there": 0.81}}, "the methods' range, as % of their mean": 2, "the resistivity over the number of defects for each 100 of all the sites, µΩ·cm": {"r²SCAN": 7.8, "PBEsol": 7.6, "LDA": 7.6}, "the relaxed cells, in PBEsol": {"density, g/cm³": 7.77, "the perfect crystal's density, g/cm³": 8.06, "swelling over the perfect crystal with as many sites, % by volume (unsure by 0.5 points or more)": 6.4, "a guest's mean number of host atoms within 1.25 times its distance from the second nearest": {"Al": 2.0, "Ru": 3.9}, "the largest principal strain of any cell against the perfect crystal, at equal volumes, % (unsure by up to 2 points)": 1.5, "rms move of the atoms from their sites, Å": 0.19, "shortest and typical distance from an atom of the first element to the nearest of the second, Å": {"N–N": [2.49, 3.47], "N–Al": [1.76, 1.84], "N–Ru": [1.82, 2.08], "Al–Al": [2.47, 2.8], "Al–Ru": [2.37, 2.54], "Ru–Ru": [2.75, 2.96]}}, "the first cell": {"vectors, Å": [[0.011, -12.34, 6.058], [3.03, -6.15, -12.07], [15.095, 3.062, 3.01]], "atoms, Å": [["N", 10.48, -4.64, -3.02], ["N", 1.54, -10.81, -0.05], ["N", 10.58, -12.33, -1.52], ["N", 10.54, -6.19, 1.51], ["N", 13.51, -4.6, 5.97], ["N", 9.32, -1.49, -1.54], ["N", 9.06, -7.84, 4.53], ["N", 4.49, -13.9, -5.75], ["N", 13.61, -6.54, -2.92], ["N", 13.65, -3.0, -4.58], ["N", 9.1, -1.49, 1.58], ["N", 13.73, -9.01, -4.45], ["N", 7.45, -5.92, -7.52], ["N", 10.64, -9.26, -7.51], ["N", 13.67, -0.28, -1.55], ["N", 7.55, -13.78, 0.07], ["N", 7.51, -15.38, -4.49], ["N", 9.05, -10.76, -4.52], ["N", 5.74, -1.55, -1.48], ["N", 1.5, -3.08, -1.51], ["N", 13.65, -12.62, -4.51], ["N", 7.48, -9.52, -7.57], ["N", 13.64, -9.03, 4.5], ["N", 7.5, -6.24, 1.5], ["N", 1.54, -7.75, 2.75], ["Al", 4.53, -10.83, -7.56], ["Al", 4.47, -16.97, -4.4], ["Al", 4.51, -13.85, -3.98], ["Al", 4.5, -13.86, -1.38], ["Al", 4.5, -10.77, -4.49], ["Al", 4.54, -10.78, -1.53], ["Al", 4.51, -10.82, 1.55], ["Al", 4.41, -10.82, 4.58], ["Al", 4.51, -7.72, -7.57], ["Al", 4.58, -7.68, -4.57], ["Al", 4.57, -7.73, -1.52], ["Al", 4.52, -7.84, 1.45], ["Al", 4.49, -7.81, 4.56], ["Al", 4.51, -4.53, -7.48], ["Al", 4.52, -4.59, -4.52], ["Al", 4.51, -4.66, -1.51], ["Al", 4.49, -4.68, 1.47], ["Al", 7.49, -11.3, -7.55], ["Al", 4.43, -13.83, 1.59], ["Al", 3.98, -1.48, -1.46], ["Al", 4.36, -1.55, 1.51], ["Al", 7.49, -17.22, -4.51], ["Al", 7.52, -13.55, -4.47], ["Al", 7.55, -13.76, -1.77], ["Al", 7.21, -10.76, -4.49], ["Al", 7.5, -10.71, -1.51], ["Al", 7.52, -10.84, 1.58], ["Al", 7.47, -10.85, 4.56], ["Al", 7.46, -7.71, -7.56], ["Al", 7.47, -7.65, -4.49], ["Al", 7.51, -7.77, -1.51], ["Al", 7.46, -8.11, 1.52], ["Al", 7.22, -7.88, 4.58], ["Al", 10.61, -13.99, -4.52], ["Al", 7.54, -4.15, -7.45], ["Al", 7.48, -4.57, -4.46], ["Al", 7.48, -4.59, -1.46], ["Al", 7.46, -4.38, 1.45], ["Al", 7.54, -4.95, 4.54], ["Al", 7.49, -1.53, -4.18], ["Al", 7.52, -1.51, -1.42], ["Al", 7.23, -1.47, 1.56], ["Al", 10.52, -7.4, -7.56], ["Al", 7.5, 1.5, 1.48], ["Al", 10.64, -14.17, -1.52], ["Al", 10.9, -10.78, -4.55], ["Al", 10.62, -10.47, -1.54], ["Al", 10.61, -10.81, 1.52], ["Al", 10.68, -10.82, 4.54], ["Al", 10.5, -7.63, -4.59], ["Al", 10.5, -7.76, -1.47], ["Al", 10.6, -8.06, 1.48], ["Al", 10.9, -7.78, 4.51], ["Al", 13.64, -14.4, -4.48], ["Al", 10.51, -4.57, -7.61], ["Al", 10.51, -4.62, -4.87], ["Al", 10.53, -4.58, -1.17], ["Al", 10.61, -4.33, 1.57], ["Al", 10.63, -4.6, 4.47], ["Al", 10.68, -1.5, -4.55], ["Al", 11.1, -1.58, -1.54], ["Al", 10.95, -1.46, 1.47], ["Al", 13.72, -7.58, -7.61], ["Al", 10.68, 1.47, 1.5], ["Al", 13.64, -13.95, -1.5], ["Al", 13.63, -10.8, -4.42], ["Al", 13.65, -10.77, -1.48], ["Al", 13.67, -10.76, 1.43], ["Al", 13.72, -10.82, 4.53], ["Al", 13.57, -7.29, -4.77], ["Al", 13.6, -7.79, -1.34], ["Al", 13.61, -7.73, 1.41], ["Al", 13.64, -7.25, 4.48], ["Al", 13.6, -7.75, 7.64], ["Al", 13.66, -4.66, -7.61], ["Al", 13.7, -4.82, -4.67], ["Al", 13.61, -4.71, -1.47], ["Al", 13.64, -4.63, 1.41], ["Al", 13.62, -4.56, 4.13], ["Al", 16.63, -10.8, -4.22], ["Al", 13.65, -1.2, -4.64], ["Al", 13.74, -2.06, -1.55], ["Al", 13.67, -1.6, 1.47], ["Al", 13.65, -1.55, 4.44], ["Al", 13.62, 1.59, 1.55], ["Al", 16.71, -4.62, -7.55], ["Al", 16.62, -13.87, -1.44], ["Al", 16.64, -10.8, -1.4], ["Al", 16.63, -10.81, 1.51], ["Al", 1.56, -13.83, 1.55], ["Al", 16.77, -7.71, -4.57], ["Al", 16.72, -7.74, -1.51], ["Al", 1.53, -10.73, -1.87], ["Al", 1.51, -10.74, 1.78], ["Al", 1.47, -10.76, 4.62], ["Al", 16.77, -4.66, -4.61], ["Al", 16.73, -4.64, -1.55], ["Al", 1.6, -7.74, -1.66], ["Al", 1.53, -7.67, 0.98], ["Al", 4.55, -13.82, -7.52], ["Al", 16.63, -1.53, -4.52], ["Al", 1.56, -4.72, -4.58], ["Al", 1.6, -4.94, -1.57], ["Al", 1.51, -4.7, 1.43], ["Al", 1.36, -1.22, -1.5], ["Al", 4.5, -7.67, -10.53], ["Ru", 15.1, -3.14, 5.98], ["Ru", 18.09, -15.35, -2.96], ["Ru", 3.02, -15.39, -5.94], ["Ru", 3.02, -15.43, -2.91], ["Ru", 3.05, -12.35, -5.98], ["Ru", 3.04, -12.3, -2.95], ["Ru", 3.01, -12.3, 0.03], ["Ru", 2.94, -12.26, 3.06], ["Ru", 3.11, -9.32, -9.13], ["Ru", 3.12, -9.27, -6.06], ["Ru", 3.09, -9.21, -3.07], ["Ru", 3.02, -9.32, -0.05], ["Ru", 2.97, -9.24, 3.06], ["Ru", 3.04, -6.15, -9.03], ["Ru", 3.07, -6.16, -6.07], ["Ru", 3.11, -6.19, -3.08], ["Ru", 3.12, -6.2, -0.06], ["Ru", 3.0, -6.28, 2.94], ["Ru", 3.0, -3.04, -5.97], ["Ru", 2.96, -3.11, -3.01], ["Ru", 2.95, -3.13, 0.04], ["Ru", 2.89, 0.06, 0.07], ["Ru", 5.98, -15.39, -5.93], ["Ru", 6.04, -15.42, -2.96], ["Ru", 5.97, -12.37, -5.98], ["Ru", 6.04, -12.26, -2.94], ["Ru", 6.03, -12.32, 0.07], ["Ru", 5.96, -12.36, 3.12], ["Ru", 6.07, -9.33, -9.07], ["Ru", 6.08, -9.26, -6.08], ["Ru", 6.01, -9.2, -3.04], ["Ru", 5.98, -9.33, -0.01], ["Ru", 5.95, -9.38, 3.07], ["Ru", 5.96, -9.34, 6.09], ["Ru", 5.99, -6.14, -9.0], ["Ru", 6.02, -6.1, -6.02], ["Ru", 6.04, -6.13, -2.99], ["Ru", 6.06, -6.19, 0.02], ["Ru", 6.04, -6.28, 2.99], ["Ru", 6.02, -2.98, -5.93], ["Ru", 5.96, -3.05, -2.94], ["Ru", 5.93, -3.04, 0.05], ["Ru", 5.99, -3.12, 3.05], ["Ru", 5.96, -0.02, 0.01], ["Ru", 9.04, -15.39, -3.03], ["Ru", 9.09, -12.36, -5.98], ["Ru", 9.16, -12.24, -3.03], ["Ru", 9.07, -12.33, 0.0], ["Ru", 9.13, -12.35, 3.05], ["Ru", 9.1, -9.28, -6.04], ["Ru", 9.06, -9.2, -3.08], ["Ru", 9.03, -9.31, -0.01], ["Ru", 9.09, -9.35, 3.05], ["Ru", 9.06, -9.38, 6.01], ["Ru", 8.97, -6.1, -9.03], ["Ru", 8.98, -6.14, -6.06], ["Ru", 8.98, -6.16, -2.98], ["Ru", 9.02, -6.2, 0.03], ["Ru", 9.05, -6.29, 3.06], ["Ru", 9.06, -2.98, -5.97], ["Ru", 9.14, -3.03, -2.94], ["Ru", 9.06, -3.0, 0.06], ["Ru", 9.0, -3.02, 3.03], ["Ru", 9.11, 0.01, -0.01], ["Ru", 12.07, -15.52, -3.0], ["Ru", 12.17, -12.42, -6.04], ["Ru", 12.13, -12.35, -3.03], ["Ru", 12.07, -12.3, -0.05], ["Ru", 12.19, -12.31, 2.99], ["Ru", 12.17, -9.22, -6.09], ["Ru", 12.12, -9.16, -3.07], ["Ru", 12.11, -9.28, -0.01], ["Ru", 12.18, -9.29, 3.0], ["Ru", 12.17, -9.29, 6.01], ["Ru", 12.08, -6.14, -9.09], ["Ru", 12.04, -6.11, -6.13], ["Ru", 11.83, -6.14, -2.99], ["Ru", 12.02, -6.2, 0.01], ["Ru", 12.06, -6.16, 2.95], ["Ru", 12.11, -6.13, 6.11], ["Ru", 12.11, -3.1, -6.05], ["Ru", 12.13, -3.22, -3.11], ["Ru", 12.15, -3.14, 0.01], ["Ru", 12.08, -3.04, 3.02], ["Ru", 12.23, 0.03, -0.04], ["Ru", 12.18, 0.02, 2.99], ["Ru", 15.16, -15.47, -2.95], ["Ru", 15.11, -12.37, -2.99], ["Ru", 15.15, -12.31, -0.02], ["Ru", 15.16, -12.34, 3.05], ["Ru", 15.14, -9.24, -5.99], ["Ru", 15.19, -9.22, -2.98], ["Ru", 15.14, -9.27, -0.01], ["Ru", 15.13, -9.2, 3.01], ["Ru", 15.06, -9.16, 6.03], ["Ru", 15.23, -6.16, -6.09], ["Ru", 15.41, -6.22, -3.08], ["Ru", 15.11, -6.17, -0.1], ["Ru", 15.11, -6.2, 2.88], ["Ru", 15.08, -6.1, 6.08], ["Ru", 15.14, -3.11, -6.06], ["Ru", 15.18, -3.21, -3.11], ["Ru", 15.19, -3.19, -0.05], ["Ru", 15.11, -3.09, 2.9], ["Ru", 15.13, -0.01, -0.04], ["Ru", 15.12, -0.02, 2.95]]}, "run_times": ["relaxations with the learned potential PET-MAD, and not DFT, 5 runs (55 to 237 atoms): 22 to 2,437 s each on 4 vCPUs (AMD EPYC).", "PBEsol relaxation, in VASP, 6 runs (212 to 237 atoms): 862 to 7,950 s each on 32 vCPUs (AMD EPYC, Intel Xeon).", "r²SCAN single point with optical matrix elements, in VASP, 6 runs (212 to 237 atoms): 1,491 to 5,197 s each on 32 vCPUs (AMD EPYC, Intel Xeon).", "PBEsol single point with optical matrix elements, in VASP, 6 runs (212 to 237 atoms): 1,278 to 2,675 s each on 32 vCPUs (AMD EPYC).", "LDA single point with optical matrix elements, in VASP, 6 runs (212 to 237 atoms): 1,109 to 2,287 s each on 32 vCPUs (AMD EPYC, Intel Xeon)."]}